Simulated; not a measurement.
{"formula": "BaBS3", "space_group": "P1", "property": "Bader charges", "method": {"name": "r²SCAN+rVV10, with Bader's analysis of the density", "program": "our DFT code", "known_error": "In our tests on over 100 crystals, our DFT code's and VASP's mean charges of an element differed by 0.01 e in the median, and by about 0.3 e at most, in perchlorates, where our DFT code's match a calculation with all the electrons."}, "notes": ["Sites are numbered by element in the order of the structure's list, and are given only where an element's atoms differ by 0.05 e or more.", "A Bader charge is not an oxidation state: in a salt it's usually smaller, and in an alloy it also counts how the atoms share the space.", "Our own script averages the atoms' charges, and gives any maximum of the density on a bond between two like atoms of a non-metal or metalloid to those atoms.", "The remaining notes are on the crystal's structure and ground state.", "The gap in r²SCAN+rVV10 is typically 20 to 30% too narrow, by our tests."], "values": {"mean_charges_e": {"Ba": 1.52, "B": 1.74, "S": -1.09}, "charges_of_unlike_sites_e": {"S1": -1.29, "S2": -1.28, "S3": -1.33, "S4": -1.3, "S5": -0.64, "S6": -0.68}, "mean_basin_volumes_Å3": {"Ba": 27.4, "B": 4.6, "S": 30.9}}, "structure": {"cell": {"a": 4.38, "b": 6.617, "c": 9.372, "alpha": 70.56, "beta": 78.41, "gamma": 89.7}, "sites": [["Ba", "1a", 0, 0, 0], ["Ba", "1a", 0.2081, 0.6814, 0.5655], ["B", "1a", 0.2783, 0.3272, 0.232], ["B", "1a", 0.5497, 0.592, 0.8777], ["S", "1a", 0.3848, 0.5874, 0.0752], ["S", "1a", 0.42, 0.0743, 0.2376], ["S", "1a", 0.5927, 0.3672, 0.8095], ["S", "1a", 0.638, 0.8687, 0.751], ["S", "1a", 0.8134, 0.6377, 0.3421], ["S", "1a", 0.9913, 0.3358, 0.3994]], "relaxed_in": "r²SCAN+rVV10", "starting_structure": "a calculated one from the Alexandria database"}, "ground_state": {"method": "r²SCAN+rVV10", "program": "our DFT code", "energy_above_hull_meV_per_atom": 54, "magnetic_order": "none"}, "run_times": {"this_property": ["Our DFT code, r²SCAN+rVV10 single point with Bader charges (10 atoms, 160 k-points): 17 s on 16 vCPUs (AMD EPYC)."]}}